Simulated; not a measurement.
{"formula": "VCr2B6", "space_group": "P6/mmm", "property": "electric field gradients and quadrupole couplings", "method": {"name": "r²SCAN", "program": "dft", "known_error": "In our tests on 74 crystals, none a known magnet or with a U, 83 quadrupole couplings lay typically 10% from the measured ones, but small ones can be far off, and in four salts with nearly degenerate d orbitals Fe's Mössbauer splittings were mostly 1.6 to 3 times too large."}, "notes": ["The gradients are for atoms at rest. Vzz is the tensor's principal value of largest size. A coupling is the size of eQVzz/h, for the isotope's tabulated quadrupole moment Q (Stone, IAEA, INDC(NDS)-0833, 2021).", "The gradients are those of the magnetic state, whose order, uneven filling of the orbitals or slight distortion can give a site a gradient or an asymmetry that the structure's symmetry forbids. Where it makes a site's atoms differ, the largest is given. An NQR line leaves out the hyperfine field of that order, which would split it.", "The remaining notes are on the crystal's structure and ground state.", "r²SCAN can give a metal moments that are too large, or that the real one lacks, and can choose the wrong order."], "caution": "Some of these results are doubtful; see the notes after them.", "structure": {"cell": {"a": 5.143, "c": 3.066}, "sites": [["V", "1a", 0, 0, 0], ["Cr", "2c", "1/3", "2/3", 0], ["B", "6k", 0.3339, 0, 0.5]], "relaxed_in": "r²SCAN", "starting_structure": "a calculated one from the Alexandria database"}, "values": {"sites": {"V": {"Vzz_1e21_V_per_m2": 2.27, "asymmetry": 0.0, "isotope": "51V", "quadrupole_coupling_size_MHz": 2.86, "highest_NQR_line_MHz": 0.612}, "Cr": {"Vzz_1e21_V_per_m2": 0.24, "asymmetry": 0.0, "isotope": "53Cr", "quadrupole_coupling_size_MHz": 0.874, "highest_NQR_line_MHz": 0.437}, "B": {"Vzz_1e21_V_per_m2": 0.49, "asymmetry": 0.49, "Vzz_axis": "along c", "isotope": "11B", "quadrupole_coupling_size_MHz": 0.477, "highest_NQR_line_MHz": 0.248}}}, "ground_state": {"method": "r²SCAN", "program": "dft", "energy_above_hull_meV_per_atom": 0, "magnetic_order": "antiferromagnetic"}, "notes_on_the_results": {"notes": ["By Löwdin's projections, B's p orbital along the axis of Vzz holds 0.90 electrons, and the two across it 0.88 each on average. These counts move charge from anions to cations, so they compare only between sites with like neighbours, and to about 0.03 electron. In our tests an imbalance of under 0.2 electron followed the gradient poorly.", "At V and Cr, a coarser mesh of k-points may change the gradient by up to a quarter, or by 0.04 × 10²¹ V/m² where it is small."]}, "run_times": {"this_property": ["r²SCAN single point with electric field gradients, 2 runs (9 atoms, spin-polarised): 21 s (3,087 k-points) and 55 s (6,912 k-points) on 16 vCPUs (AMD EPYC).", "r²SCAN single point (9 atoms, 1,600 k-points, spin-polarised): 79 s on 4 vCPUs (Intel Xeon).", "Together these used 26 vCPU-minutes."]}}